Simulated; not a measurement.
{"formula": "Cs2LiSnBr5", "space_group": "Cmc2_1", "property": "Mössbauer parameters", "of": {"nucleus": "119Sn"}, "method": {"name": "r²SCAN+rVV10", "program": "dft", "known_error": "In our tests its isomer shifts missed 27 measured ones by 0.12 mm/s on average, and its splittings were typically a quarter off, and too large for tin(II)."}, "notes": ["The parameters are for atoms at rest. Velocities are for the γ ray of 23.87 keV. The splitting has the sign of eQVzz, for the excited level's tabulated quadrupole moment Q of −132 mb (Stone, IAEA, INDC(NDS)-0833, 2021).", "The isomer shift is against CaSnO₃ or SnO₂, from the density at the nucleus by a straight line that is fitted to the measured shifts of 27 sites. How well it ranks similar crystals hasn't been tested.", "Spin–orbit coupling is left out, which can move the gradients at and beside Sn. In our tests it moved some heavy elements' by next to nothing, and Bi's in Bi₂Se₃ by over half.", "The remaining notes are on the crystal's structure and ground state.", "The gap of a halide in r²SCAN+rVV10 is typically 25 to 35% too narrow, by our tests."], "structure": {"cell": {"a": 4.518, "b": 20.51, "c": 14.019}, "sites": [["Cs", "4a", 0, 0.1026, 0], ["Cs", "4a", 0, 0.1281, 0.3835], ["Li", "4a", 0, 0.4373, 0.2328], ["Sn", "4a", 0, 0.2108, 0.6705], ["Br", "4a", 0, 0.0593, 0.6428], ["Br", "4a", 0, 0.278, 0.031], ["Br", "4a", 0, 0.3126, 0.3128], ["Br", "4a", 0, 0.347, 0.6882], ["Br", "4a", 0, 0.4991, 0.3812]], "relaxed_in": "r²SCAN+rVV10", "starting_structure": "a calculated one from the Alexandria database"}, "values": {"sites": {"Sn": {"isomer_shift_mm_per_s": 4.21, "quadrupole_splitting_mm_per_s": 0.59, "Vzz_1e21_V_per_m2": -6.95, "asymmetry": 0.43, "Vzz_axis": "along b (towards a neighbouring Br)"}}}, "ground_state": {"method": "r²SCAN+rVV10", "program": "dft", "energy_above_hull_meV_per_atom": 23, "magnetic_order": "none"}, "notes_on_the_results": {"notes": ["By Löwdin's projections, Sn's valence shell holds 1.95 s and 1.44 p electrons, of which the p orbital along the axis of Vzz holds 0.52 electrons, and the two across it 0.46 each on average. These counts move charge from anions to cations, so they compare only between sites with like neighbours, and to about 0.03 electron. In our tests an imbalance of under 0.2 electron followed the gradient poorly. In a few test crystals an s electron was worth about +3.6 mm/s of shift, and a p electron −0.4."]}, "run_times": {"this_property": ["r²SCAN+rVV10 single point with electric field gradients (18 atoms, 81 k-points): 10 s on 16 vCPUs (AMD EPYC).", "r²SCAN+rVV10 single point (18 atoms, 81 k-points): 13 s on 16 vCPUs (AMD EPYC).", "Together these used 6.1 vCPU-minutes."]}}